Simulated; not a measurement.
{"formula": "Au3Zn5", "space_group": "Cmmm", "property": "electric field gradients and quadrupole couplings", "method": {"name": "r²SCAN", "program": "dft", "known_error": "These runs use's own PAW data, which differ from the ground state's."}, "notes": ["The gradients are for atoms at rest. Vzz is the tensor's principal value of largest size. A coupling is the size of eQVzz/h, for the isotope's tabulated quadrupole moment Q (Stone, IAEA, INDC(NDS)-0833, 2021). A site's number counts its element's sites in the structure's order.", "Spin–orbit coupling is left out, which can move the gradients at and beside Au. In our tests it moved some heavy elements' by next to nothing, and Bi's in Bi₂Se₃ by over half."], "caution": "Some of these results are doubtful; see the notes after them.", "values": {"sites": {"Au1": {"Vzz_1e21_V_per_m2": 1.43, "asymmetry": 0.71, "Vzz_axis": "along b", "isotope": "197Au", "quadrupole_coupling_size_MHz": 18.9, "highest_NQR_line_MHz": 10.2}, "Au2": {"Vzz_1e21_V_per_m2": 4.38, "asymmetry": 0.4, "Vzz_axis": "along a", "isotope": "197Au", "quadrupole_coupling_size_MHz": 57.9, "highest_NQR_line_MHz": 29.7}, "Zn1": {"Vzz_1e21_V_per_m2": 3.3, "asymmetry": 0.17, "isotope": "67Zn", "quadrupole_coupling_size_MHz": 9.74, "highest_NQR_line_MHz": 2.91}, "Zn2": {"Vzz_1e21_V_per_m2": 1.43, "asymmetry": 0.31, "isotope": "67Zn", "quadrupole_coupling_size_MHz": 4.21, "highest_NQR_line_MHz": 1.24}, "Zn3": {"Vzz_1e21_V_per_m2": null}}}, "structure": {"cell": {"a": 7.338, "b": 8.195, "c": 4.077}, "sites": [["Au", "2a", 0, 0, 0], ["Au", "4j", 0, 0.2725, 0.5], ["Zn", "2b", 0.5, 0, 0], ["Zn", "4e", 0.25, 0.25, 0], ["Zn", "4h", 0.2359, 0, 0.5]], "relaxed_in": "r²SCAN", "starting_structure": "a calculated one from the Alexandria database"}, "ground_state": {"method": "r²SCAN", "program": "dft", "energy_above_hull_meV_per_atom": 35, "magnetic_order": "none"}, "notes_on_the_results": {"notes": ["In 10²¹ V/m², Vzz comes out as −0.14 (asymmetry 0.02) at Zn3. That isn't given as a value, since it changes much with the k-points.", "At Au1, a coarser mesh of k-points changes the gradient by 20%.", "By Löwdin's projections in the DFT code, Au1's d orbitals hold 9.78 electrons, and dxy + dx²−y² − (dxz + dyz)/2 − dz² is −0.01, with z along the axis of Vzz; Au2's d orbitals hold 9.77 electrons, and dxy + dx²−y² − (dxz + dyz)/2 − dz² is 0.00, with z along the axis of Vzz. These counts move charge from anions to cations, so they compare only between sites with like neighbours, and to about 0.03 electron. A positive imbalance makes Vzz more positive, but uneven p orbitals, which aren't counted, often outweigh it.", "The gradient at Au1 and Au2 is less sure than the known error says. Those of linear gold(I) were 11 to 38% too small, and those of square-planar gold(III) up to 1.9 mm/s off, most of all where the measured one is near zero.", "At Zn1 and Zn2, a coarser mesh of k-points may change the gradient by up to a quarter, or by 0.04 × 10²¹ V/m² where it is small.", "The remaining notes are on the crystal's structure and ground state.", "Another structure of this formula, one built by analogy with a form of Au₃Cd₅, in space group I4/mcm, lies 11 meV per atom below the crystal."]}, "run_times": {"this_property": ["r²SCAN single point with electric field gradients (8 atoms, 3,146 k-points): 1.8 min on 4 vCPUs (Intel Xeon).", "r²SCAN single point with electric field gradients on a coarser k-mesh as a check (8 atoms, 1,584 k-points): 50 s on 4 vCPUs (Intel Xeon).", "r²SCAN single point (8 atoms, 800 k-points): 53 s on 4 vCPUs (Intel Xeon).", "Together these used 14 vCPU-minutes."]}}